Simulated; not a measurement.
{"subject": "SnO₂ with Cl on 1.56% of the O sites (8.6×10²⁰ cm⁻³)", "series": ["Dopants on 1.56% of the O sites of SnO₂ (8.6×10²⁰ cm⁻³)", "Cl on O in SnO₂"], "host": {"name": "SnO₂", "space_group": "P4_2/mnm", "conventional_vectors_ang": {"a": [4.759, 0.0, 0.0], "b": [0.0, 4.759, 0.0], "c": [0.0, 0.0, 3.201]}, "about": "Its lattice was relaxed beforehand in our DFT code, with r²SCAN.", "conduction_edge_at": "Γ", "valence_edge_at": "Γ"}, "cell": {"about": "One neutral dopant in a periodic cell with the undoped lattice, so the dopants form an ordered array, all of them substitutional, with no pairs, clusters or compensating defects. It doesn't show whether so much can be dissolved, or how much of it would be active in a real sample. In particular, one neutral dopant can't form a negative DX centre by taking another's electron.", "formula": "Sn32O63Cl", "nearest_dopants_apart_ang": 11.5, "vectors_ang": [[9.519, 0.0, 6.402], [0.0, 9.519, 6.402], [-9.519, 0.0, 6.402]]}, "structure": {"method": "r²SCAN in VASP 6.6.1 (our patched build), on a k-mesh of 3×3×3, through Γ, with our own optimiser. PBEsol first relaxed 6 starts with no symmetry in a cell of 72 atoms: the dopant on its site, with its neighbours moved out or in, with a bond broken in either of two ways, and shaken. r²SCAN then relaxed the lowest few there, each with the symmetry that it nearly had, and the best once more with no symmetry and a bond stretched. The lowest, and up to three others that might be lower at this concentration, were then relaxed in this cell. A form with less symmetry is taken only if it's lower by about 0.03 eV. In r²SCAN, a dopant whose valence differs from the replaced atom's began with a moment, and unless one is given lost it, or was lower without it. A hybrid's own relaxation, which wasn't run, might trap a carrier that this leaves free.", "site": "O site, beside 3 Sn", "point_group": "mm2", "keeps_the_site's_symmetry": true, "dopant's_move_ang": 0.08, "bonds_ang": ["Sn 2.344", "Sn 2.400", "Sn 2.400"], "the_replaced_atom's_bonds_ang": ["Sn 2.058", "Sn 2.067", "Sn 2.067"], "atoms_near_the_dopant_ang": ["Cl 0.000 0.000 0.000", "Sn -1.658 -1.658 0.000", "Sn 1.159 1.159 1.753", "Sn 1.159 1.159 -1.753", "O 1.928 1.928 0.000", "O -0.548 -2.384 -1.585", "O -0.548 -2.384 1.585", "O -2.384 -0.548 -1.585", "O -2.384 -0.548 1.585", "O -0.406 2.471 1.616", "O 2.471 -0.406 1.616", "O -0.406 2.471 -1.616", "O 2.471 -0.406 -1.616", "O 0.088 0.088 3.185", "O 0.088 0.088 -3.185", "O 1.868 -2.789 0.000", "O -2.789 1.868 0.000", "Sn 3.369 -1.380 0.000", "Sn -1.380 3.369 0.000", "Sn -1.391 -1.391 3.193", "Sn -1.391 -1.391 -3.193"], "other_forms": [{"energy_over_it_eV": 0.0, "site": "O site, beside 3 Sn", "point_group": "m", "keeps_the_site's_symmetry": false, "dopant's_move_ang": 0.2, "bonds_ang": ["Sn 2.348", "Sn 2.404", "Sn 2.404"]}], "notes": ["Another site or form lies close, and the other methods might prefer it."]}, "lattice_strain": {"method": "r²SCAN in VASP 6.6.1 (our patched build): the doped cell's stress, less the undoped cell's and corrected for the plane waves' cutoff and the forces left on its atoms, over the host's stiffness. This is the strain that would free the cell, to first order, averaged over the dopant's orientations. It includes the free carriers' own effect. The bands below are at the undoped lattice, and the gap's further change is the undoped host's under this strain, in r²SCAN.", "known_error": "Against measured lattices, for 17 dopants in Si, Ge, diamond, GaAs, GaSb and two oxides, the median error in the strain over the dopants' density was 0.25 Å³, or 9%, with every sign right, which passed our check. In those oxides, Nb's in SrTiO₃ was 1% too large, and Sn's in In₂O₃ 37% too small. It has no layered host.", "mean_linear_strain_percent": 0.548, "by_axis_percent": {"across c": 0.582, "along c": 0.478}, "linear_strain_over_the_dopants'_density_ang3": 6.35, "gap's_further_change_eV": -0.188}, "bands": {"method": "Each method is a self-consistent run in VASP 6.6.1 (our patched build) on the structure above, with a Gaussian smearing of 0.08 eV and no spin–orbit coupling. Our own script unfolds its orbitals by projecting them on the host's Bloch states. A doped cell's band edge is where most of the weight of the host's edge state has gone, so the dopant's own states may lie in the gap beyond it. Where the dopant splits degenerate states, an edge or valley is the mean of those that fold onto one k-point of the cell. Changes are from the same cell with no dopant, and an edge's own shift is against the mean potential at the cores of the host's atoms beyond the dopant's neighbours. A share on an atom is that of the weight within all the atoms' spheres. Carriers count as free where over half of their orbital (or 35%, if that gives a whole number of them) lies on the host's few states nearest the edge, or nearly all on its nearest dozen, and the edge itself holds some. Two filled orbitals that share one such state evenly count as one. The plane waves reach 430 eV, with the PAW files Cl_GW, O_GW and Sn_d. The undoped host's Fermi surface for that many carriers comes from fine k-meshes of its primitive cell, in the same method, at 0 K, and gives the rigid bands' values. The unfolded band's shift and slope at one pair of k-points then give the values with the dopant, and those with the same carriers in a uniform background in its place. Those points lie away from the array's Bragg planes, on HSE06's surface for the nearest of 0.5, 1, 2 or 3 carriers in the cell. An ordered array also slows an orbital just by mixing in the host's states that it folds nearby, as a random alloy wouldn't. So the slope is divided by that which the same mixture of up to 14 of the nearest would have in the rigid bands. The Fermi level and the edges keep the array's repulsion between those states, except among nearly level ones, whose mean is taken. The optical mass is ne²/ε₀ωp², with ωp unscreened, so a measured plasma edge lies lower by about √ε∞. It has no enhancement by phonons. None of these functionals has the carriers' dynamical screening, which narrows a real doped crystal's gap, and only the hybrid has part of their exchange. The absorption edge is the lowest vertical transition that the carriers don't block, whether or not it's allowed, with no excitons or band tails. The band that holds no carriers is taken to shift as its edge does. The array folds host states near the conduction edge onto each other, and the dopant's self-consistent potential mixes them. The scattering potential is the root-mean-square matrix element between those that first become nearly level, about 1.28 eV from the edge and 0.66 Å⁻¹ apart, times the cell's volume. Where a second band is nearly level at the same wavevector, the mean includes the element with it too, which may be zero by symmetry. In the Born approximation the rate of scattering between them goes as its square. It isn't a mobility, and says nothing of scattering between other states. It's left out where the dopant mixes them strongly with further levels.", "known_error": "The masses missed our check against measured plasma energies: for 10 pairs of host and dopant, HSE06's median error was 32%, and the meta-GGAs' 19 to 34%. In HSE06, Mo in In₂O₃ got no mass, and counts as a miss. P in Ge was within 1%, Sn in In₂O₃ about 10% too light, C in GaAs 45% too heavy, and Nb in SrTiO₃ 65% too light. Two labs' masses for Al in ZnO themselves differ by a factor of 1.8. The rise of the absorption edge, or of the Fermi level over the valence edge, missed our check: for 10 donors in oxides and GaN, HSE06's was always above the measured one, by a median of 0.24 eV, or 82%, and the meta-GGAs' by 0.23 to 0.29 eV. It had the right order in 39 of the 41 pairs of one lab's samples that differ by over 0.05 eV. The gap's narrowing by carriers missed our check: for Si in β-Ga₂O₃ and Zn in GaAs, HSE06 gave only about 12% of that inferred from measurements, and the meta-GGAs about 5%. In our tests on F in ZnO and Al in Si, a cutoff of 620 eV with finer grids moved the meta-GGAs' change of gap, Fermi level and mass by at most 1%. For Al in 54 atoms of Si, a finer k-mesh moved HSE06's by 3%, 1% and under 1%. The array's shape matters. For 147 dopants in two shapes of cell, scaled to one concentration, r²SCAN's change of gap differed by a median of 0.012 eV (28% of it), and for one in ten by over 0.04 eV, or more than its own size. Between two shapes of cell, for 120 donors and acceptors in r²SCAN, the dopant's effect on the Fermi level differed by a median of 0.006 eV (2% of its depth), and for one in ten by over 0.04 eV (9%). Its effect on the mass differed by under 4% of the mass for nine in ten.", "HSE06, a screened hybrid": {"k_mesh": "2×2×2, shifted off Γ", "spin": "It was run without spin.", "outcome": "Each dopant gives 1 free electron to the host's conduction band, or 8.6×10²⁰ cm⁻³.", "undoped_gap_eV": 2.827, "gap_change_eV": -0.084, "conduction_edge": {"shift_eV": -0.102, "weight_kept_percent": 99, "on_the_dopant_percent": 0.8}, "valence_edge": {"shift_eV": -0.018, "weight_kept_percent": 96, "on_the_dopant_percent": 0.8}, "free_electrons": {"with_the_dopant": {"fermi_level_above_the_conduction_edge_eV": 1.145, "fermi_level_above_the_valence_edge_eV": 3.887, "absorption_edge's_rise_eV": 1.224, "optical_mass_in_electron_masses": 0.358, "unscreened_plasma_energy_eV": 1.82}, "undoped_in_a_uniform_background": {"gap_change_eV": -0.086, "fermi_level_above_the_conduction_edge_eV": 1.159, "absorption_edge's_rise_eV": 1.236, "optical_mass_in_electron_masses": 0.353, "unscreened_plasma_energy_eV": 1.83}, "undoped_with_rigid_bands": {"fermi_level_above_the_conduction_edge_eV": 1.13, "absorption_edge's_rise_eV": 1.293, "optical_mass_in_electron_masses": 0.361, "optical_mass_by_axis": {"across c": 0.388, "along c": 0.316}, "unscreened_plasma_energy_eV": 1.82, "states_at_the_fermi_level_per_eV_cm3": 1.4e+21}}, "band_at_the_fermi_surface": {"slope_over_the_undoped_band's": 1.01, "with_only_the_seven_nearest_put_down_to_the_array": 1.01, "with_the_array's_own_slowing": 1.0, "weight_kept_percent": 98, "on_the_dopant_percent": 0.9, "mostly_in_its_shell": "s", "on_the_replaced_atom_when_undoped_percent": 0.7}, "scattering_potential_for_electrons_eV_ang3": 51.0}, "r²SCAN, a meta-GGA": {"k_mesh": "3×3×3, through Γ", "spin": "It was run without spin.", "outcome": "Each dopant gives 1 free electron to the host's conduction band, or 8.6×10²⁰ cm⁻³.", "undoped_gap_eV": 1.787, "gap_change_eV": 0.0, "conduction_edge": {"shift_eV": -0.02, "weight_kept_percent": 99, "on_the_dopant_percent": 0.8}, "valence_edge": {"shift_eV": -0.02, "weight_kept_percent": 96, "on_the_dopant_percent": 0.6}, "free_electrons": {"with_the_dopant": {"fermi_level_above_the_conduction_edge_eV": 1.103, "fermi_level_above_the_valence_edge_eV": 2.89, "absorption_edge's_rise_eV": 1.266, "optical_mass_in_electron_masses": 0.382, "unscreened_plasma_energy_eV": 1.76}, "undoped_in_a_uniform_background": {"gap_change_eV": -0.005, "fermi_level_above_the_conduction_edge_eV": 1.117, "absorption_edge's_rise_eV": 1.275, "optical_mass_in_electron_masses": 0.376, "unscreened_plasma_energy_eV": 1.78}, "undoped_with_rigid_bands": {"fermi_level_above_the_conduction_edge_eV": 1.115, "absorption_edge's_rise_eV": 1.277, "optical_mass_in_electron_masses": 0.377, "optical_mass_by_axis": {"across c": 0.404, "along c": 0.332}, "unscreened_plasma_energy_eV": 1.78, "states_at_the_fermi_level_per_eV_cm3": 1.5e+21}, "rigid_bands'_change_with_spin_orbit_coupling": {"fermi_level's_depth_eV": -0.001, "optical_mass_percent": 0}}, "band_at_the_fermi_surface": {"slope_over_the_undoped_band's": 0.99, "with_only_the_seven_nearest_put_down_to_the_array": 0.99, "with_the_array's_own_slowing": 0.98, "weight_kept_percent": 98, "on_the_dopant_percent": 1.0, "mostly_in_its_shell": "s", "on_the_replaced_atom_when_undoped_percent": 0.7}, "scattering_potential_for_electrons_eV_ang3": 46.0}, "TASK, a meta-GGA made for band gaps": {"k_mesh": "3×3×3, through Γ", "spin": "It was run without spin.", "outcome": "Each dopant gives 1 free electron to the host's conduction band, or 8.6×10²⁰ cm⁻³.", "undoped_gap_eV": 2.652, "gap_change_eV": -0.021, "conduction_edge": {"shift_eV": -0.04, "weight_kept_percent": 99, "on_the_dopant_percent": 0.8}, "valence_edge": {"shift_eV": -0.019, "weight_kept_percent": 96, "on_the_dopant_percent": 0.6}, "free_electrons": {"with_the_dopant": {"fermi_level_above_the_conduction_edge_eV": 1.023, "fermi_level_above_the_valence_edge_eV": 3.654, "absorption_edge's_rise_eV": 1.166, "optical_mass_in_electron_masses": 0.393, "unscreened_plasma_energy_eV": 1.74}, "undoped_in_a_uniform_background": {"gap_change_eV": -0.013, "fermi_level_above_the_conduction_edge_eV": 1.04, "absorption_edge's_rise_eV": 1.191, "optical_mass_in_electron_masses": 0.386, "unscreened_plasma_energy_eV": 1.75}, "undoped_with_rigid_bands": {"fermi_level_above_the_conduction_edge_eV": 1.036, "absorption_edge's_rise_eV": 1.2, "optical_mass_in_electron_masses": 0.388, "optical_mass_by_axis": {"across c": 0.414, "along c": 0.343}, "unscreened_plasma_energy_eV": 1.75, "states_at_the_fermi_level_per_eV_cm3": 1.5e+21}}, "band_at_the_fermi_surface": {"slope_over_the_undoped_band's": 0.99, "with_only_the_seven_nearest_put_down_to_the_array": 0.98, "with_the_array's_own_slowing": 0.98, "weight_kept_percent": 97, "on_the_dopant_percent": 1.1, "mostly_in_its_shell": "s", "on_the_replaced_atom_when_undoped_percent": 0.7}, "scattering_potential_for_electrons_eV_ang3": 59.0}, "LAK, a meta-GGA made for gaps and bonding": {"k_mesh": "3×3×3, through Γ", "spin": "It was run without spin.", "outcome": "Each dopant gives 1 free electron to the host's conduction band, or 8.6×10²⁰ cm⁻³.", "undoped_gap_eV": 2.192, "gap_change_eV": 0.005, "conduction_edge": {"shift_eV": -0.015, "weight_kept_percent": 99, "on_the_dopant_percent": 0.7}, "valence_edge": {"shift_eV": -0.021, "weight_kept_percent": 96, "on_the_dopant_percent": 0.5}, "free_electrons": {"with_the_dopant": {"fermi_level_above_the_conduction_edge_eV": 1.06, "fermi_level_above_the_valence_edge_eV": 3.258, "absorption_edge's_rise_eV": 1.229, "optical_mass_in_electron_masses": 0.386, "unscreened_plasma_energy_eV": 1.75}, "undoped_in_a_uniform_background": {"gap_change_eV": -0.001, "fermi_level_above_the_conduction_edge_eV": 1.076, "absorption_edge's_rise_eV": 1.238, "optical_mass_in_electron_masses": 0.381, "unscreened_plasma_energy_eV": 1.77}, "undoped_with_rigid_bands": {"fermi_level_above_the_conduction_edge_eV": 1.074, "absorption_edge's_rise_eV": 1.237, "optical_mass_in_electron_masses": 0.381, "optical_mass_by_axis": {"across c": 0.409, "along c": 0.335}, "unscreened_plasma_energy_eV": 1.77, "states_at_the_fermi_level_per_eV_cm3": 1.5e+21}}, "band_at_the_fermi_surface": {"slope_over_the_undoped_band's": 0.99, "with_only_the_seven_nearest_put_down_to_the_array": 0.99, "with_the_array's_own_slowing": 0.98, "weight_kept_percent": 98, "on_the_dopant_percent": 0.9, "mostly_in_its_shell": "s", "on_the_replaced_atom_when_undoped_percent": 0.7}, "scattering_potential_for_electrons_eV_ang3": 45.0}, "agreement": "The methods agree on the number of free carriers. At the undoped lattice the gap narrows in HSE06 and TASK, and changes by no more than 0.01 eV in r²SCAN and LAK. Against the rigid bands', the optical mass changes by no more than 8% in HSE06, r²SCAN, TASK and LAK."}, "run_times": ["PBEsol relaxation of a doped cell in VASP, 6 runs (72 atoms): 263 to 504 s each on 8 vCPUs (AMD EPYC, Intel Xeon).", "r²SCAN relaxation of a doped cell in VASP, 8 runs (72 to 96 atoms): 1,186 to 3,429 s each on 32 vCPUs (AMD EPYC, Intel Xeon).", "r²SCAN bands of the doped cell in VASP (96 atoms): 785 s on 32 vCPUs (AMD EPYC).", "r²SCAN bands of the undoped cell in VASP (96 atoms): 685 s on 32 vCPUs (AMD EPYC).", "r²SCAN bands of the undoped cell with carriers in a uniform background in VASP (96 atoms): 680 s on 32 vCPUs (AMD EPYC).", "TASK bands of the doped cell in VASP (96 atoms): 1,165 s on 32 vCPUs (AMD EPYC).", "TASK bands of the undoped cell in VASP (96 atoms): 937 s on 32 vCPUs (AMD EPYC).", "TASK bands of the undoped cell with carriers in a uniform background in VASP (96 atoms): 895 s on 32 vCPUs (Intel Xeon).", "LAK bands of the doped cell in VASP (96 atoms): 905 s on 32 vCPUs (AMD EPYC).", "LAK bands of the undoped cell in VASP (96 atoms): 694 s on 32 vCPUs (AMD EPYC).", "LAK bands of the undoped cell with carriers in a uniform background in VASP (96 atoms): 909 s on 32 vCPUs (AMD EPYC).", "HSE06 bands of the doped cell in VASP (96 atoms): 19,220 s on 32 vCPUs (AMD EPYC).", "HSE06 bands of the undoped cell in VASP (96 atoms): 11,004 s on 32 vCPUs (AMD EPYC).", "HSE06 bands of the undoped cell with carriers in a uniform background in VASP (96 atoms): 12,843 s on 32 vCPUs (AMD EPYC).", "r²SCAN stress of the doped cell in VASP (96 atoms): 989 s on 32 vCPUs (AMD EPYC).", "r²SCAN stress of the undoped cell in VASP (96 atoms): 1,261 s on 32 vCPUs (AMD EPYC)."]}